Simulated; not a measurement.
{"material": "Immm Ti₃B₄(001) on P6₃/mmc Dy(0001)", "family": "joints between two conductors", "design": {"substrate": "Dy", "film": "Ti3B4", "fit": 1}, "method": "One abrupt interface between two stoichiometric slabs in vacuum, at 0 K, with the film strained to the substrate. Indices are on the axes of each space group's standard setting. Each crystal was relaxed beforehand in r²SCAN+rVV10 in VASP. The learned potential PET-MAD ranked its faces and endings, and with D3 chose the arrangement, and but for magnetic metals and some other magnets set the film's thinning and inner displacements and each slab's far face, which DFT holds as they are. On earlier builds of our DFT code (PAW, 480 eV, dipole correction), r²SCAN+rVV10 first relaxed up to 6 Å on each side of the interface, and the same atoms of each slab alone, for up to three pairs of endings. The values are those of the pair with the highest work of separation less the cost of its two cuts, which is the potential's less what the bare slabs gain in DFT.", "check_against_measurements": {"summary": "The works were compared with published values for 30 pairs. The 6 pairs of solid elements, whose values rest on estimated surface energies, were 0.27 J/m² off (root mean square), but the 24 of a metal on a carbide, nitride or boride, mostly measured as liquid drops and then raised by 28% (the median by which the solid metals' calculated surface energies exceed their liquids' measured surface tensions), were 1.3 J/m² too high on average, and their differences hardly beat predicting none (1.15 against 1.26 J/m²). The work functions of 41 faces, nearly all of elements, were 0.31 eV off, and 0.11 eV too low on average. Works between other compounds, and the distance, are unchecked. About a fifth of the library was added after this comparison: most of its magnets, ordered alloys and semimetals, every crystal of over 24 atoms, and those with Pr, Nd or a noble gas.", "properties": {"work of separation": {"bar": "missed, with an error in a change of 1.18 J/m², against a bar of 0.45 and 1.44 for predicting no change", "least_change_taken_as_resolved": "1.45 J/m²"}, "contact potential": {"bar": "missed, with an error in a change of 0.41 eV, against a bar of 0.30 and 0.82 for predicting no change", "least_change_taken_as_resolved": "0.45 eV"}}}, "warnings": ["Nothing tests how far the two crystals would react in time, or whether this interface could be grown. Other faces, endings or oxygen contents can give very different values."], "caution": "Some of these results are doubtful; see the notes after them.", "substrate": {"formula": "Dy", "space_group": "P6_3/mmc", "lattice_lengths_A": [3.62, 3.62, 5.563], "face": "(0001)", "cells_in_the_ending": 1, "outer_planes_before_relaxing": "Dy, Dy at 2.8 Å", "bare_work_function_eV": 3.35}, "film": {"formula": "Ti3B4", "space_group": "Immm", "lattice_lengths_A": [3.033, 3.254, 13.715], "face": "(001)", "cells_in_the_ending": 1, "outer_planes_before_relaxing": "Ti, B at 0.7 Å, B at 1.7 Å, Ti at 2.5 Å", "on_the_relaxed_bare_face": "each element's outermost atom lies at a depth of 0.0 Å for Ti and 0.7 Å for B", "note": "The lattice lengths are the unstrained crystal's, and the bare levels the strained film's.", "bare_work_function_eV": 3.98}, "fit": "6 cells of Ti₃B₄(001) on 5 of Dy(0001), with [010] along [1-100], in 56.7 Å² and 109 atoms; the film is strained by −0.5% and −3.7% in the plane and +1.2% along its normal", "values": {"work_of_separation_J_per_m2": 2.4, "shortest_distance_across_A": 3.1, "contact_potential_eV": 0.64}, "standard_errors": {}, "definitions": {"work_of_separation_J_per_m2": "The energy to part the interface into two relaxed slabs, with the film still strained.", "shortest_distance_across_A": "The shortest distance between an atom of the substrate and one of the film.", "contact_potential_eV": "The film's work function less the substrate's, on the bare faces that join."}, "search": ["the learned potential PET-MAD, with D3's dispersion, relaxed 32 placings, and has a work of separation of 2.89 J/m² for this one", "Dy ends, before relaxing and in one cell of its face, in Dy, Dy at 2.8 Å", "Ti₃B₄ ends, before relaxing and in one cell of its face, in Ti, B at 0.7 Å, B at 1.7 Å, Ti at 2.5 Å", "the potential has no spin, and was given Y in place of Dy"], "other_endings": [], "bonding": "shortest distance across 3.10 Å (Ti–Dy, the film's atom first); contacts within 1.17 times their covalent radii and 0.7 Å of both atoms' shortest: Ti–Dy 31.7 per nm² at 3.10–3.72 Å", "structure": {"cell_A": [[0.0, 6.27, 0.0], [-9.05, -3.135, 0.0], [0.0, 0.0, 40.32]], "symbols": "Dy Dy Dy Dy Dy Dy Dy Dy Dy Dy Dy Dy Dy Dy Dy Dy Dy Dy Dy Dy Dy Dy Dy Dy Dy Ti B B Ti B B Ti Ti B B Ti B B Ti Ti B B Ti B B Ti Ti B B Ti B B Ti Ti B B Ti B B Ti Ti B B Ti B B Ti Ti B B Ti B B Ti Ti B B Ti B B Ti Ti B B Ti B B Ti Ti B B Ti B B Ti Ti B B Ti B B Ti Ti B B Ti B B Ti", "substrate_atoms": 25, "positions_from_the_learned_potential_A": [[-5.43, 1.03, 7.18], [-7.24, 2.09, 9.93], [-5.43, 1.04, 12.79], [-7.28, 2.1, 15.65], [-5.71, 1.07, 18.63], [-1.81, 1.03, 7.18], [-3.62, 2.09, 9.93], [-1.81, 1.04, 12.79], [-3.64, 2.1, 15.68], [-1.8, 1.04, 18.46], [-3.62, 4.17, 7.18], [-5.43, -1.05, 9.93], [-3.62, 4.18, 12.79], [-5.38, -1.04, 15.65], [-3.46, 4.21, 18.67], [-7.24, -2.1, 7.18], [-9.05, -1.05, 9.93], [-7.24, -2.09, 12.79], [-9.02, -1.03, 15.68], [-6.94, -2.06, 18.63], [-9.05, 1.03, 7.18], [-1.81, 5.22, 9.93], [-0.0, 4.18, 12.79], [-1.81, 5.2, 15.59], [-0.15, 4.21, 18.67], [-0.29, 1.03, 33.14], [-1.8, 2.59, 32.4], [-3.31, -0.54, 31.49], [-1.8, 1.02, 30.61], [-3.31, -0.54, 29.71], [-1.8, -0.54, 28.8], [-3.31, 1.02, 28.04], [-1.8, 2.59, 26.27], [-0.29, 1.02, 25.51], [-1.8, 1.02, 24.6], [-0.29, 5.72, 23.7], [-1.8, 1.02, 22.82], [-3.31, 1.02, 21.96], [-1.8, -0.55, 21.14], [-0.29, 4.16, 33.14], [-1.8, -0.54, 32.4], [-3.31, 2.59, 31.49], [-1.8, 4.16, 30.61], [-3.31, 2.59, 29.71], [-1.8, 2.59, 28.8], [-3.31, 4.16, 28.04], [-1.8, -0.54, 26.27], [-0.29, 4.16, 25.51], [-1.8, 4.16, 24.59], [-0.29, 2.6, 23.7], [-1.8, 4.16, 22.81], [-3.32, 4.16, 21.91], [-1.8, 2.6, 21.15], [-3.31, 1.03, 33.14], [-4.82, 2.59, 32.4], [-6.33, -0.54, 31.49], [-4.82, 1.02, 30.61], [-6.33, -0.54, 29.71], [-4.82, -0.54, 28.8], [-6.32, 1.02, 28.04], [-4.82, 2.59, 26.27], [-3.31, 1.02, 25.51], [-4.82, 1.02, 24.59], [-3.31, -0.55, 23.7], [-4.82, 1.02, 22.81], [-6.31, 1.02, 21.92], [-4.82, -0.55, 21.13], [-3.31, 4.16, 33.14], [-4.82, -0.54, 32.4], [-6.33, 2.59, 31.49], [-4.82, 4.16, 30.61], [-6.33, 2.59, 29.71], [-4.82, 2.59, 28.8], [-6.32, -2.11, 28.04], [-4.82, -0.54, 26.27], [-3.31, 4.16, 25.51], [-4.82, 4.16, 24.59], [-3.31, 2.6, 23.7], [-4.82, 4.16, 22.8], [-6.34, -2.11, 21.92], [-4.81, 2.6, 21.14], [-6.33, 1.03, 33.14], [-7.84, 2.59, 32.4], [-0.29, 2.59, 31.49], [-7.83, 1.02, 30.61], [-0.29, 2.59, 29.71], [-7.83, -0.54, 28.8], [-0.29, 4.16, 28.04], [-7.83, 2.59, 26.27], [-6.33, 1.02, 25.51], [-7.83, 1.02, 24.59], [-6.33, -0.54, 23.7], [-7.83, 1.02, 22.8], [-0.29, 4.16, 21.91], [-7.84, -0.53, 21.14], [-6.33, -2.11, 33.14], [-7.84, -0.54, 32.4], [-0.29, 5.73, 31.49], [-7.83, -2.11, 30.61], [-0.29, 5.73, 29.71], [-7.83, 2.59, 28.8], [-0.29, 1.02, 28.04], [-7.83, -0.54, 26.27], [-6.33, -2.11, 25.5], [-7.84, -2.11, 24.59], [-6.33, 2.59, 23.7], [-7.84, -2.11, 22.81], [-0.3, 1.02, 21.96], [-7.83, 2.58, 21.13]], "relaxed_positions_A": [[-5.43, 1.03, 7.18], [-7.24, 2.09, 9.93], [-5.43, 1.04, 12.79], [-7.26, 2.13, 15.58], [-5.66, 0.99, 18.53], [-1.81, 1.03, 7.18], [-3.62, 2.09, 9.93], [-1.81, 1.04, 12.79], [-3.64, 2.11, 15.61], [-1.8, 1.03, 18.37], [-3.62, 4.17, 7.18], [-5.43, -1.05, 9.93], [-3.62, 4.18, 12.79], [-5.4, -1.0, 15.59], [-3.5, 4.18, 18.55], [-7.24, -2.1, 7.18], [-9.05, -1.05, 9.93], [-7.24, -2.09, 12.79], [-9.02, -1.02, 15.61], [-6.99, -2.15, 18.53], [-9.05, 1.03, 7.18], [-1.81, 5.22, 9.93], [0.0, 4.18, 12.79], [-1.8, 5.27, 15.57], [-0.11, 4.19, 18.55], [-0.3, 1.02, 33.09], [-1.8, 2.59, 32.35], [-3.31, -0.55, 31.44], [-1.8, 1.02, 30.56], [-3.31, -0.55, 29.66], [-1.8, -0.55, 28.75], [-3.31, 1.02, 27.99], [-1.8, 2.59, 26.22], [-0.29, 1.02, 25.47], [-1.8, 1.02, 24.55], [-0.29, 5.72, 23.64], [-1.8, 1.02, 22.78], [-3.3, 1.02, 21.92], [-1.8, -0.53, 21.08], [-0.3, 4.15, 33.09], [-1.8, -0.55, 32.35], [-3.31, 2.59, 31.44], [-1.8, 4.15, 30.56], [-3.31, 2.59, 29.66], [-1.8, 2.59, 28.75], [-3.31, 4.15, 27.99], [-1.8, -0.55, 26.22], [-0.29, 4.15, 25.45], [-1.8, 4.15, 24.53], [-0.29, 2.59, 23.64], [-1.8, 4.16, 22.74], [-3.32, 4.15, 21.85], [-1.8, 2.58, 21.09], [-3.31, 1.02, 33.09], [-4.82, 2.59, 32.35], [-6.33, -0.55, 31.44], [-4.82, 1.02, 30.56], [-6.33, -0.55, 29.66], [-4.82, -0.55, 28.75], [-6.33, 1.02, 27.99], [-4.82, 2.59, 26.22], [-3.31, 1.02, 25.47], [-4.82, 1.02, 24.55], [-3.31, -0.55, 23.64], [-4.81, 1.02, 22.77], [-6.31, 1.01, 21.88], [-4.82, -0.56, 21.09], [-3.31, 4.15, 33.09], [-4.82, -0.55, 32.35], [-6.33, 2.59, 31.44], [-4.82, 4.15, 30.56], [-6.33, 2.59, 29.66], [-4.82, 2.59, 28.75], [-6.33, -2.12, 27.99], [-4.82, -0.55, 26.22], [-3.31, 4.15, 25.45], [-4.82, 4.15, 24.54], [-3.31, 2.59, 23.64], [-4.82, 4.15, 22.75], [-6.34, -2.12, 21.88], [-4.81, 2.58, 21.08], [-6.33, 1.02, 33.09], [-7.84, 2.59, 32.35], [-0.3, 2.59, 31.44], [-7.84, 1.02, 30.56], [-0.3, 2.59, 29.66], [-7.84, -0.55, 28.75], [-0.29, 4.15, 27.99], [-7.84, 2.59, 26.22], [-6.33, 1.02, 25.46], [-7.83, 1.02, 24.54], [-6.33, -0.55, 23.64], [-7.83, 1.02, 22.75], [-0.29, 4.15, 21.86], [-7.84, -0.55, 21.08], [-6.33, -2.12, 33.09], [-7.84, -0.55, 32.35], [-0.3, 5.72, 31.44], [-7.84, -2.12, 30.56], [-0.3, 5.72, 29.66], [-7.84, 2.59, 28.75], [-0.29, 1.02, 27.99], [-7.84, -0.55, 26.22], [-6.33, -2.12, 25.46], [-7.83, -2.12, 24.54], [-6.33, 2.58, 23.64], [-7.84, -2.12, 22.77], [-0.3, 1.02, 21.91], [-7.83, 2.58, 21.09]], "largest_force_eV_per_A": 0.052}, "notes_on_the_results": {"warnings": ["The 4f electrons of Dy are held in the core, as for a trivalent atom. The earlier builds, which ran the first relaxations and any first HSE06 run, had pslibrary's PAW files with an added f projector that was set by agreement with VASP."]}, "run_times": ["structure search with the learned potential PET-MAD and D3 (109 atoms): 104 s on 16 vCPUs (AMD EPYC).", "r²SCAN+rVV10 relaxation of a slab in our DFT code, 2 runs (25 to 109 atoms): 51 to 291 s each on 16 vCPUs (AMD EPYC).", "r²SCAN+rVV10 single point of a slab in our DFT code, 2 runs (25 to 109 atoms): 75 to 226 s each on 16 vCPUs (AMD EPYC, Intel Xeon).", "r²SCAN+rVV10 relaxation of a slab in our DFT code (84 atoms): 193 s on 16 vCPUs (AMD EPYC).", "r²SCAN+rVV10 single point of a slab in our DFT code (84 atoms): 166 s on 16 vCPUs (AMD EPYC).", "r²SCAN+rVV10 single point of a slab in our DFT code (109 atoms): 184 s on 16 vCPUs (Intel Xeon).", "r²SCAN+rVV10 single point of a slab in our DFT code, 3 runs (25 to 84 atoms): 72 to 148 s each on 8 vCPUs (Intel Xeon).", "r²SCAN+rVV10 relaxation of a slab in our DFT code (84 atoms): 122 s on 8 vCPUs (Intel Xeon)."]}